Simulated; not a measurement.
{"formula": "IrIn3F", "space_group": "Cmmm", "property": "band gap", "method": {"name": "HSE06, without phonons or spin–orbit coupling, but for the values that name the coupling", "program": "dft", "known_error": "In our tests HSE06 closed several narrow gaps, of up to 0.3 eV, and an optical one of 0.75 eV. A zero can also be false where the real crystal has a lower symmetry."}, "notes": ["The calculation keeps the crystal's symmetry, so it could miss a gap that needs orbitals or charges to order, or atoms to pair."], "structure": {"cell": {"a": 10.19, "b": 10.235, "c": 5.072}, "sites": [["Ir", "4i", 0, 0.2494, 0], ["In", "2a", 0, 0, 0], ["In", "2b", 0.5, 0, 0], ["In", "4e", 0.25, 0.25, 0], ["In", "4j", 0, 0.3101, 0.5], ["F", "4h", 0.3732, 0, 0.5]], "relaxed_in": "r²SCAN+rVV10", "starting_structure": "a calculated one from the Open Quantum Materials Database"}, "values": {"band_gap_eV": 0.0, "band_gap_with_spin_orbit_eV": 0.0}, "ground_state": {"method": "r²SCAN+rVV10", "program": "dft", "energy_above_hull_meV_per_atom": 131, "band_gap_eV": 0.0, "band_gap_with_spin_orbit_eV": 0.0, "magnetic_order": "none"}, "notes_on_the_results": {"notes": ["When HSE06 is made self-consistent with spin–orbit coupling, there is still no gap."]}, "run_times": {"this_property": ["HSE06 single point with band energies (10 atoms, 54 k-points, bands at 9 k-points): 27 s on 16 vCPUs (AMD EPYC).", "HSE06 single point (10 atoms, 54 k-points): 19 s on 16 vCPUs (AMD EPYC).", "r²SCAN+SOC single point with band energies (10 atoms, 120 k-points, with a search for the band edges over many further k-points): 26 s on 16 vCPUs (AMD EPYC).", "HSE06+SOC single point with band energies (10 atoms, 54 k-points, bands at 2 k-points): 1.8 min on 32 vCPUs (AMD EPYC).", "r²SCAN single point, 2 runs (10 atoms): 9 s (48 k-points) and 28 s (320 k-points) on 4 vCPUs (AMD EPYC).", "r²SCAN single point with band energies (10 atoms, 160 k-points, bands at 154 k-points): 11 s on 16 vCPUs (AMD EPYC).", "Together these used 82 vCPU-minutes."]}}